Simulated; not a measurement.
{"formula": "Sr3CePu2N6", "space_group": "C2/m", "property": "magnetic ground state among collinear orders", "method": {"name": "r²SCAN", "program": "dft", "known_error": "On compounds of Ce, Yb and the actinides in our tests, it told rightly whether a magnet has a net moment or is an antiferromagnet in 29 of 41, and gave moments to 30 of 43 that have no magnetic order."}, "notes": ["The moments are spins alone, and a site's is that within a sphere whose radius is about 0.4 of its atom's shortest bond.", "A label such as N1 counts that element's sites, in the structure's order.", "The values with spin–orbit coupling rest on a further run, with no atom moved and the spins started along c. All the others leave it out. A small change in an actinide's spin doesn't show that the coupling matters little.", "A partly filled 5f shell has several states in r²SCAN, and a calculation can end in one that is up to 0.1 eV per atom above the lowest, with another gap and another ranking of the magnetic orders.", "The moments on plutonium are the spins alone, without the orbital moment, which opposes the spin and is usually as large or larger. The real moments on plutonium, and their order, may be quite different, or they may vanish.", "r²SCAN puts the filled 5f levels of plutonium too high and the empty ones too low, so the real gap may be much wider than r²SCAN's.", "With spin–orbit coupling a gap in r²SCAN is usually too narrow, so it needn't be nearer the real one than the gap without."], "caution": "Some of these results are doubtful; see the notes after them.", "values": {"magnetic_order": "ferromagnetic", "kind_of_order_is_decided_in_this_method": true, "net_moment_μB_per_formula_unit": 8.0, "magnetisation_T": 0.46, "site_moments_μB": {"Ce": 0.09, "Pu": 3.76, "N1": -0.14, "N2": -0.19, "N3": -0.07}, "with_spin_orbit": {"sizes_of_spin_moments_μB": {"Pu": 3.54, "N": {"from": 0.06, "to": 0.17}}, "net_spin_moment_μB_per_formula_unit": 7.69}, "without_it_on_the_same_k_points": {"sizes_of_spin_moments_μB": {"Pu": 3.76, "N": {"from": 0.07, "to": 0.19}}, "net_spin_moment_μB_per_formula_unit": 8.0}, "list_of_orders": [{"order": "parallel spins", "energy_meV_per_magnetic_atom": 0}, {"order": "spins opposed in none of the Pu–Pu pairs at 3.60 Å and 2/3 at 6.29 Å", "energy_meV_per_magnetic_atom": 2.8}, {"order": "spins opposed in none of the Pu–Pu pairs at 3.60 Å and 1/3 at 6.29 Å", "energy_meV_per_magnetic_atom": 3.1}, {"order": "spins opposed in none of the Pu–Pu pairs at 3.60 Å and all at 6.29 Å", "energy_meV_per_magnetic_atom": 3.5}]}, "structure": {"cell": {"a": 15.852, "b": 3.599, "c": 7.247, "beta": 103.63}, "sites": [["Sr", "2a", 0, 0, 0], ["Sr", "4i", 0.3323, 0, 0.6678], ["Ce", "2c", 0, 0, 0.5], ["Pu", "4i", 0.3328, 0, 0.1658], ["N", "4i", 0.1592, 0, 0.614], ["N", "4i", 0.1773, 0, 0.0545], ["N", "4i", 0.489, 0, 0.2727]], "relaxed_in": "r²SCAN", "starting_structure": "a calculated one from the Alexandria database"}, "ground_state": {"method": "r²SCAN", "program": "dft", "energy_above_hull_meV_per_atom": 9}, "notes_on_the_results": {"notes": ["By their coarse meshes of k-points, the list's energies can be several meV off.", "This is the lowest state found from 13 collinear starts. The list's distances and energies, per Pu, are from rougher runs with fewer k-points, on the structure relaxed from parallel spins. With the full k-points, and relaxed only where that promised a gain, the best other state lies 2.7 meV per Pu higher. The list leaves out further states, from +31 up."]}}